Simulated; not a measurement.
{"formula": "Ti3NiC", "space_group": "Cmcm", "property": "Bader charges", "method": {"name": "r²SCAN, with Bader's analysis of the density", "program": "our DFT code", "known_error": "In our tests on over 100 crystals, our DFT code's and VASP's mean charges of an element differed by 0.01 e in the median, and by about 0.3 e at most, in perchlorates, where our DFT code's match a calculation with all the electrons."}, "notes": ["Sites are numbered by element in the order of the structure's list, and are given only where an element's atoms differ by 0.05 e or more.", "A Bader charge is not an oxidation state: in a salt it's usually smaller, and in an alloy it also counts how the atoms share the space.", "Our own script averages the atoms' charges, and gives any maximum of the density on a bond between two like atoms of a non-metal or metalloid to those atoms.", "Electrons between the atoms, as in an electride, count as an atom's unless the density has a maximum there."], "values": {"mean_charges_e": {"Ti": 1.33, "Ni": -1.87, "C": -2.12}, "charges_of_unlike_sites_e": {"Ti1": 1.25, "Ti2": 1.37}, "mean_basin_volumes_Å3": {"Ti": 10.6, "Ni": 20.6, "C": 13.3}}, "structure": {"cell": {"a": 3.052, "b": 10.492, "c": 8.217}, "sites": [["Ti", "4c", 0, 0.0616, 0.25], ["Ti", "8f", 0, 0.3703, 0.0608], ["Ni", "4c", 0, 0.7494, 0.25], ["C", "4a", 0, 0, 0]], "relaxed_in": "r²SCAN", "starting_structure": "a calculated one from the Alexandria database"}, "ground_state": {"method": "r²SCAN", "program": "our DFT code", "energy_above_hull_meV_per_atom": 18, "magnetic_order": "none"}, "run_times": {"this_property": ["Our DFT code, r²SCAN single point with Bader charges (10 atoms, 648 k-points): 42 s on 4 vCPUs (AMD EPYC)."]}}